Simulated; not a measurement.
{"formula": "MnHf(AsO4)2", "space_group": "I-4m2", "property": "band gap and magnetic moments under pressure", "method": {"name": "r²SCAN+U (U = 1.7 eV on Mn), from cells of slightly less and more volume with the shape and atoms relaxed, at 0 K", "program": "dft", "known_error": "In our tests of r²SCAN on nine mostly stiff crystals without moments, the gap's dE/d ln V was on average 1.0 eV from the measured one and its dE/dP 7 meV per GPa, though a soft crystal's error per GPa can be many times that, and those tests say nothing of a magnet's slopes."}, "notes": ["The slopes leave out spin–orbit coupling, which can change them.", "The remaining notes are on the crystal's structure and ground state.", "In our tests on oxides of divalent Mn or Ni, the gap in r²SCAN with a U was mostly too narrow, by up to 1.8 eV.", "r²SCAN+U can choose the wrong magnetic order, or give one to a crystal that really has none."], "structure": {"cell": {"a": 6.764, "c": 6.135}, "sites": [["Mn", "2a", 0, 0, 0], ["Hf", "2c", 0, 0.5, 0.25], ["As", "2b", 0, 0, 0.5], ["As", "2d", 0, 0.5, 0.75], ["O", "8i", 0.192, 0, 0.6741], ["O", "8i", 0.3174, 0, 0.0615]], "relaxed_in": "r²SCAN+U (U = 1.7 eV on Mn)", "starting_structure": "a calculated one from the Alexandria database"}, "values": {"gap_slope_with_pressure_meV_per_GPa": -16.9, "gap_slope_with_log_volume_eV": 2.73, "least_direct_gap_slope_with_log_volume_eV": 2.74, "log_moment_slope_with_log_volume": 0.05, "hydrostatic_bulk_modulus_GPa": 161}, "ground_state": {"method": "r²SCAN+U", "program": "dft", "energy_above_hull_meV_per_atom": 6, "band_gap_eV": 3.04, "band_gap_with_spin_orbit_eV": 3.03, "magnetic_order": "antiferromagnetic"}, "notes_on_the_results": {"notes": ["With 2% less and more volume (steps of 0.02 in ln V), and the shape and atoms relaxed, in the same magnetic order, the pressure changes by +3.41 and −3.05 GPa, which is a bulk modulus of 161 GPa. Each 1% of volume changes a by 0.42% and c by 0.15%.", "The r²SCAN+U gap changes by −58 meV when squeezed and by +51 meV when stretched, so dE/d ln V is 2.73 eV and dE/dP is −16.9 meV per GPa.", "The least direct gap changes by −58 meV when squeezed and by +51 meV when stretched, so its dE/d ln V is 2.74 eV and its dE/dP is −17.0 meV per GPa.", "The integral of the spin density's size, which is 0.41 μB per atom, changes by −0.10% when squeezed and by +0.09% when stretched, so d ln m/d ln V is 0.05."]}, "run_times": {"this_property": ["r²SCAN+U relaxation in a fixed cell, 6 runs (24 atoms, 144 k-points, spin-polarised): from 39 s (2 steps) to 82 s (4 steps) on 16 vCPUs (AMD EPYC), summing to 5.0 min.", "r²SCAN+U single point with band energies, 3 runs (24 atoms, 144 k-points, bands at 53 k-points, spin-polarised): 43 to 45 s each on 16 vCPUs (AMD EPYC), summing to 2.2 min.", "Together these used 1.9 vCPU-hours."]}}